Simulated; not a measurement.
{"formula": "PdRuF6", "space_group": "P-31c", "property": "electric field gradients and quadrupole couplings", "method": {"name": "r²SCAN", "program": "dft", "known_error": "In our tests on 74 crystals, none a known magnet or with a U, 83 quadrupole couplings lay typically 10% from the measured ones, but small ones can be far off, and in four salts with nearly degenerate d orbitals Fe's Mössbauer splittings were mostly 1.6 to 3 times too large."}, "notes": ["The gradients are for atoms at rest. Vzz is the tensor's principal value of largest size. A coupling is the size of eQVzz/h, for the isotope's tabulated quadrupole moment Q (Stone, IAEA, INDC(NDS)-0833, 2021).", "The remaining notes are on the crystal's structure and ground state.", "r²SCAN can choose the wrong magnetic order, or give one to a crystal that really has none."], "caution": "The crystal's structure or ground state is in some doubt; see the notes after the results.", "values": {"sites": {"Pd": {"Vzz_1e21_V_per_m2": null}, "Ru": {"Vzz_1e21_V_per_m2": 19.2, "asymmetry": 0.7, "Vzz_axis": "at 24° to its shortest bond (to F)", "isotope": "101Ru", "quadrupole_coupling_size_MHz": 214, "highest_NQR_line_MHz": 59.4}, "F": {"Vzz_1e21_V_per_m2": 15.5, "asymmetry": 0.34}}}, "structure": {"cell": {"a": 4.995, "c": 9.596}, "sites": [["Pd", "2c", "1/3", "2/3", 0.25], ["Ru", "2b", 0, 0, 0], ["F", "12i", 0.0125, 0.317, 0.6182]], "relaxed_in": "r²SCAN", "starting_structure": "a calculated one from the Alexandria database"}, "ground_state": {"method": "r²SCAN", "program": "dft", "energy_above_hull_meV_per_atom": 7, "magnetic_order": "antiferromagnetic", "kind_of_order_is_decided_in_this_method": false}, "notes_on_the_results": {"notes": ["In 10²¹ V/m², Vzz comes out as −1.77 (asymmetry 0.00) at Pd. That isn't given as a value, since it's what is left of large parts that cancel, on which our codes have disagreed.", "By Löwdin's projections, Ru's d orbitals hold 5.83 electrons, and dxy + dx²−y² − (dxz + dyz)/2 − dz² is +0.58, with z along the axis of Vzz. These counts move charge from anions to cations, so they compare only between sites with like neighbours, and to about 0.03 electron. A positive imbalance makes Vzz more positive, but uneven p orbitals, which aren't counted, often outweigh it.", "The gradients are those of the magnetic state, whose order, uneven filling of the orbitals or slight distortion can give a site a gradient or an asymmetry that the structure's symmetry forbids. Where it makes a site's atoms differ, the largest is given. Vzz runs from +14.3 to +15.5 at F. An NQR line leaves out the hyperfine field of that order, which would split it.", "The remaining notes are on the crystal's structure and ground state.", "The crystal lies 7 meV per atom above another structure of this formula, one from Alexandria in space group R-3.", "The magnetic order is undecided, since the states that were compared may fill their orbitals differently.", "In its magnetic order, a distortion strains the crystal by up to 0.4% and shifts atoms by up to 0.05 Å, which is averaged out in the structure that is given.", "Without a U, the gap in r²SCAN of a compound with moments on an open d shell can be several times too narrow.", "The ground state leaves out spin–orbit coupling, which is strong on Ru, and can change or remove the moments, and with them the order and any gap."]}, "run_times": {"this_property": ["r²SCAN single point with electric field gradients (32 atoms, 128 k-points, spin-polarised): 43 s on 16 vCPUs (AMD EPYC).", "r²SCAN single point (32 atoms, 128 k-points, spin-polarised): 54 s on 16 vCPUs (AMD EPYC).", "Together these used 26 vCPU-minutes."]}}